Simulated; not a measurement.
{"material": "amorphous BaO on GaP", "family": "amorphous insulators on silicon, germanium and other cubic channels", "design": {"channel": "GaP", "host": "Ba", "guest": null, "share": 0.5, "nitrogen": 0}, "what": "one periodic stack of partly crystallised BaO and GaP(001), with two interfaces", "formula": "Ba51Ga48O63P40", "method": "A stack is periodic, with two abrupt interfaces on GaP(001), and has no native oxide, interlayer, hydrogen or fixed charge. Both of the channel's faces end in Ga. The insulator has just enough extra anions to take the electrons of the faces' cut bonds. The insulator was melted and quenched between the faces by the learned potential PET-MAD, with every mass set to 25 u, under restraints that keep the channel whole, its back bonds free of anions, the anions apart and the film unpolarised. Then r²SCAN relaxed it for up to about eight steps at one k-point, with the channel's inner planes held, and lined up the two sides by the potentials at their atoms. The insulator's edges are medians over 6 cells of the glass alone, which PET-MAD quenched and r²SCAN relaxed. They are from PBE0 with 1/ε∞ of exact exchange, in one snapshot of PET-MAD's zero-point and 300 K vibrations. The channel's edges are HSE06's at r²SCAN's lattice, with the valence edge raised as spin–orbit coupling raises r²SCAN's. The code is our DFT code, but for the channel's lattice and spin–orbit shift and the glass's ε∞, which are VASP's.", "check_against_measurements": {"summary": "This method failed its check, against internal photoemission from one group on 12 channels and photoemission from seven groups on silicon. Between channels, a change in the insulator's conduction edge over the channel's valence edge was 0.68 eV off (root mean square), where 0.5 was allowed and predicting no change gives 0.70. A change of insulator was 0.69 eV off for electrons, against 0.64, and 0.87 for holes, against 0.92. Without silica, both were about twice as far off as predicting no change. Against internal photoemission, the conduction edges of insulators other than silica lay 0.5 eV too low on silicon, on average, and 0.5 eV too high on germanium. Barriers for holes were 0.7 eV too high on average, and Al₂O₃'s and HfO₂'s on silicon 0.9 to 2.3 eV too high. Nine of the alloy channels weren't compared, SiGe among them. The channel's gap, which the barrier for electrons subtracts, is unchecked, as are the density, the permittivity and the bonds.", "properties": {}}, "caveats": ["The potential feels no long-range field, and it sets where the ions near the interface end up, and so the interface's dipole. Melting eight pairs again in r²SCAN moved their mean barriers by up to 0.7 eV, and the standard errors leave that out.", "A stack has a gap if r²SCAN gives it over 0.3 eV at its one k-point. The others are averaged in, and the mean is unsound if they are the majority.", "By our own rule, a cell is partly crystallised if its cations' strongest Bragg peak is over half a perfect crystal's. Glassy ones have 0.15 to 0.4 of it, and some lie between.", "The hybrid's gaps of these glasses can miss those of real films by about 2 eV either way. Silica's is 9.9 eV against a measured 8.9 (Afanas'ev and Stesmans, 2000)."], "this_stack": {"electron_barrier_ev": 0.236, "hole_barrier_ev": 1.224, "r2scan_gap_at_one_k_point_ev": 1.799}, "mean_of_all_stacks": {"electron_barrier_ev": 0.164, "hole_barrier_ev": 1.295, "percent_with_a_gap": 100.0}, "partly_crystallised": true, "strongest_bragg_peak_of_the_cations": 0.542, "mean_atom_of_the_channel_faces": {"bonds_to_insulator_anions": 1.875, "bonds_to_insulator_cations": 0.0, "bonds_along_the_face": 0.0, "share_with_under_four_bonds": 0.125}, "largest_force_left_ev_angstrom": 0.129, "quench_ps": 13.8, "structure_from_learned_potential": {"lattice_angstrom": [[10.9, 0.0, 0.0], [0.0, 10.9, 0.0], [0.0, 0.0, 40.011]], "sites_fractional": [["Ga", 0.0463, 0.0422, 0.3458], ["Ga", 0.2691, 0.2698, 0.3374], ["Ga", 0.9611, 0.4687, 0.3446], ["Ga", 0.2994, 0.7909, 0.3466], ["Ga", 0.5233, 0.0144, 0.3373], ["Ga", 0.742, 0.2382, 0.3363], ["Ga", 0.4895, 0.49, 0.3374], ["Ga", 0.7162, 0.7108, 0.3453], ["P", 0.12, 0.3826, 0.3086], ["P", 0.3831, 0.1299, 0.3055], ["P", 0.1384, 0.8832, 0.3126], ["P", 0.3726, 0.6343, 0.3085], ["P", 0.6217, 0.3715, 0.3045], ["P", 0.8879, 0.1207, 0.3084], ["P", 0.6346, 0.8674, 0.3082], ["P", 0.8687, 0.6196, 0.3102], ["Ga", 0.0026, 0.2522, 0.2729], ["Ga", 0.2526, 0.0021, 0.2732], ["Ga", 0.002, 0.7517, 0.2758], ["Ga", 0.247, 0.5059, 0.2737], ["Ga", 0.5008, 0.2508, 0.2705], ["Ga", 0.7568, 0.9971, 0.2736], ["Ga", 0.5019, 0.7516, 0.2729], ["Ga", 0.7504, 0.5004, 0.2725], ["P", 0.125, 0.125, 0.2384], ["P", 0.375, 0.375, 0.2384], ["P", 0.125, 0.625, 0.2384], ["P", 0.375, 0.875, 0.2384], ["P", 0.625, 0.125, 0.2384], ["P", 0.875, 0.375, 0.2384], ["P", 0.625, 0.625, 0.2384], ["P", 0.875, 0.875, 0.2384], ["Ga", 0.0, 0.0, 0.2043], ["Ga", 0.25, 0.25, 0.2043], ["Ga", 0.0, 0.5, 0.2043], ["Ga", 0.25, 0.75, 0.2043], ["Ga", 0.5, 0.0, 0.2043], ["Ga", 0.75, 0.25, 0.2043], ["Ga", 0.5, 0.5, 0.2043], ["Ga", 0.75, 0.75, 0.2043], ["P", 0.125, 0.375, 0.1703], ["P", 0.375, 0.125, 0.1703], ["P", 0.125, 0.875, 0.1703], ["P", 0.375, 0.625, 0.1703], ["P", 0.625, 0.375, 0.1703], ["P", 0.875, 0.125, 0.1703], ["P", 0.625, 0.875, 0.1703], ["P", 0.875, 0.625, 0.1703], ["Ga", 0.0, 0.25, 0.1362], ["Ga", 0.25, 0.0, 0.1362], ["Ga", 0.0, 0.75, 0.1362], ["Ga", 0.25, 0.5, 0.1362], ["Ga", 0.5, 0.25, 0.1362], ["Ga", 0.75, 0.0, 0.1362], ["Ga", 0.5, 0.75, 0.1362], ["Ga", 0.75, 0.5, 0.1362], ["P", 0.125, 0.125, 0.1022], ["P", 0.375, 0.375, 0.1022], ["P", 0.125, 0.625, 0.1022], ["P", 0.375, 0.875, 0.1022], ["P", 0.625, 0.125, 0.1022], ["P", 0.875, 0.375, 0.1022], ["P", 0.625, 0.625, 0.1022], ["P", 0.875, 0.875, 0.1022], ["Ga", 0.0009, 0.9986, 0.0674], ["Ga", 0.2496, 0.2476, 0.0677], ["Ga", 0.0007, 0.4985, 0.0675], ["Ga", 0.2508, 0.7467, 0.068], ["Ga", 0.5002, 0.0004, 0.0685], ["Ga", 0.75, 0.2532, 0.0674], ["Ga", 0.5039, 0.4971, 0.0681], ["Ga", 0.7479, 0.7546, 0.0685], ["P", 0.1328, 0.3766, 0.031], ["P", 0.3719, 0.1175, 0.034], ["P", 0.1351, 0.8789, 0.0319], ["P", 0.3722, 0.614, 0.035], ["P", 0.6338, 0.384, 0.0319], ["P", 0.8673, 0.119, 0.0323], ["P", 0.6284, 0.8837, 0.0341], ["P", 0.865, 0.6237, 0.0341], ["Ga", 0.9976, 0.2472, 0.0037], ["Ga", 0.2875, 0.9764, 0.9942], ["Ga", 0.0052, 0.742, 0.0067], ["Ga", 0.2926, 0.4686, 0.995], ["Ga", 0.5027, 0.2468, 0.0046], ["Ga", 0.7203, 0.0224, 0.9941], ["Ga", 0.4968, 0.7503, 0.0064], ["Ga", 0.7196, 0.5447, 0.9936], ["O", 0.9985, 0.0019, 0.3882], ["O", 0.2386, 0.0896, 0.517], ["O", 0.2557, 0.8308, 0.8035], ["O", 0.3798, 0.3782, 0.361], ["O", 0.2922, 0.6531, 0.8801], ["O", 0.6324, 0.5285, 0.5853], ["Ba", 0.984, 0.255, 0.4059], ["Ba", 0.2085, 0.78, 0.9326], ["O", 0.3963, 0.8503, 0.9798], ["Ba", 0.7532, 0.9798, 0.4138], ["O", 0.5557, 0.2065, 0.5283], ["O", 0.0128, 0.7108, 0.9636], ["Ba", 0.6275, 0.1926, 0.8518], ["O", 0.2942, 0.4425, 0.5372], ["O", 0.9388, 0.5454, 0.8794], ["O", 0.5977, 0.1362, 0.9792], ["O", 0.4119, 0.4446, 0.731], ["Ba", 0.3666, 0.2123, 0.7463], ["Ba", 0.0055, 0.2658, 0.6471], ["Ba", 0.4446, 0.7667, 0.8452], ["Ba", 0.3756, 0.6127, 0.4998], ["O", 0.4218, 0.9095, 0.3633], ["O", 0.5983, 0.5904, 0.3627], ["Ba", 0.3353, 0.1422, 0.6549], ["Ba", 0.2141, 0.6253, 0.5873], ["Ba", 0.0985, 0.2213, 0.5548], ["O", 0.9311, 0.8942, 0.46], ["Ba", 0.4739, 0.3612, 0.5726], ["O", 0.7744, 0.7538, 0.3867], ["O", 0.1725, 0.1403, 0.7769], ["Ba", 0.9738, 0.1145, 0.483], ["O", 0.2475, 0.5405, 0.9564], ["O", 0.8395, 0.2088, 0.8865], ["Ba", 0.8374, 0.7559, 0.9221], ["O", 0.121, 0.3196, 0.4544], ["Ba", 0.556, 0.7583, 0.5851], ["O", 0.4506, 0.2511, 0.8074], ["O", 0.6063, 0.8498, 0.454], ["O", 0.9777, 0.2584, 0.9602], ["Ba", 0.3281, 0.4179, 0.8437], ["Ba", 0.71, 0.3488, 0.4917], ["Ba", 0.3238, 0.2734, 0.4849], ["O", 0.2555, 0.7482, 0.3893], ["Ba", 0.0201, 0.772, 0.4094], ["O", 0.4605, 0.0462, 0.8816], ["Ba", 0.7346, 0.2773, 0.9379], ["O", 0.6408, 0.9035, 0.5392], ["Ba", 0.6989, 0.524, 0.8638], ["O", 0.3404, 0.0121, 0.7111], ["O", 0.1881, 0.6464, 0.4668], ["O", 0.3309, 0.789, 0.5485], ["O", 0.1467, 0.2957, 0.6991], ["O", 0.481, 0.9658, 0.6245], ["Ba", 0.2923, 0.6111, 0.7667], ["Ba", 0.7533, 0.1017, 0.5593], ["O", 0.8366, 0.1024, 0.6234], ["Ba", 0.0037, 0.6763, 0.6704], ["Ba", 0.2805, 0.0777, 0.8333], ["O", 0.7738, 0.9653, 0.9543], ["Ba", 0.2837, 0.4747, 0.6802], ["O", 0.7797, 0.2141, 0.4411], ["Ba", 0.0113, 0.0769, 0.9138], ["O", 0.7641, 0.3685, 0.8179], ["O", 0.4204, 0.6408, 0.6357], ["O", 0.0087, 0.4929, 0.6318], ["O", 0.6341, 0.1251, 0.3602], ["Ba", 0.0241, 0.4808, 0.9374], ["Ba", 0.2766, 0.0167, 0.4054], ["Ba", 0.5446, 0.2834, 0.4086], ["O", 0.0316, 0.8499, 0.8938], ["Ba", 0.6908, 0.9678, 0.6513], ["O", 0.9706, 0.012, 0.5416], ["O", 0.837, 0.3529, 0.361], ["O", 0.0067, 0.5159, 0.387], ["Ba", 0.585, 0.5028, 0.6473], ["O", 0.0236, 0.6724, 0.5471], ["O", 0.1378, 0.7824, 0.6318], ["Ba", 0.9948, 0.9344, 0.6025], ["O", 0.1579, 0.4649, 0.7998], ["O", 0.4631, 0.4888, 0.4431], ["Ba", 0.47, 0.5539, 0.9277], ["O", 0.4367, 0.3378, 0.6387], ["O", 0.1676, 0.1631, 0.3627], ["Ba", 0.7778, 0.7768, 0.495], ["O", 0.4237, 0.1342, 0.4385], ["Ba", 0.329, 0.8192, 0.6665], ["Ba", 0.0923, 0.7012, 0.8482], ["Ba", 0.1163, 0.8435, 0.512], ["O", 0.4044, 0.3505, 0.9786], ["O", 0.548, 0.3649, 0.8943], ["Ba", 0.7796, 0.5287, 0.4113], ["O", 0.7863, 0.5007, 0.9541], ["Ba", 0.4986, 0.7167, 0.4131], ["O", 0.4975, 0.5657, 0.8176], ["O", 0.1927, 0.6891, 0.7109], ["Ba", 0.5903, 0.4228, 0.7786], ["O", 0.6033, 0.7288, 0.8956], ["O", 0.8202, 0.5535, 0.4714], ["Ba", 0.0287, 0.4986, 0.4966], ["O", 0.7992, 0.7811, 0.6288], ["O", 0.5975, 0.6534, 0.9799], ["O", 0.1616, 0.1284, 0.6102], ["O", 0.2323, 0.0257, 0.9539], ["Ba", 0.0604, 0.3181, 0.7584], ["Ba", 0.1812, 0.9266, 0.7491], ["Ba", 0.5038, 0.0013, 0.4937], ["O", 0.1824, 0.2196, 0.8771], ["Ba", 0.9704, 0.3412, 0.848], ["O", 0.8922, 0.2828, 0.5243], ["Ba", 0.548, 0.9229, 0.9285], ["Ba", 0.352, 0.0027, 0.5705], ["Ba", 0.347, 0.2029, 0.9214], ["Ba", 0.8635, 0.5949, 0.5888], ["Ba", 0.2341, 0.5037, 0.4147]]}, "structure_after_r2scan": {"lattice_angstrom": [[10.9, 0.0, 0.0], [0.0, 10.9, 0.0], [0.0, 0.0, 40.011]], "sites_fractional": [["Ga", 0.0427, 0.0421, 0.3453], ["Ga", 0.2655, 0.2699, 0.3373], ["Ga", 0.956, 0.4682, 0.3448], ["Ga", 0.2949, 0.7912, 0.3458], ["Ga", 0.5191, 0.0156, 0.3377], ["Ga", 0.737, 0.2375, 0.3367], ["Ga", 0.4866, 0.489, 0.3373], ["Ga", 0.7142, 0.7099, 0.3452], ["P", 0.1169, 0.3835, 0.3084], ["P", 0.381, 0.131, 0.3052], ["P", 0.136, 0.8843, 0.3116], ["P", 0.3713, 0.6344, 0.3079], ["P", 0.6197, 0.3714, 0.3042], ["P", 0.8847, 0.1213, 0.3082], ["P", 0.6324, 0.8684, 0.3082], ["P", 0.8668, 0.6198, 0.3099], ["Ga", 0.0013, 0.2517, 0.273], ["Ga", 0.2517, 0.0016, 0.2731], ["Ga", 0.0017, 0.7518, 0.2761], ["Ga", 0.246, 0.5054, 0.2737], ["Ga", 0.5, 0.25, 0.2703], ["Ga", 0.7558, 0.9965, 0.2737], ["Ga", 0.5015, 0.7515, 0.2729], ["Ga", 0.7498, 0.4999, 0.2725], ["P", 0.125, 0.125, 0.2384], ["P", 0.375, 0.375, 0.2384], ["P", 0.125, 0.625, 0.2384], ["P", 0.375, 0.875, 0.2384], ["P", 0.625, 0.125, 0.2384], ["P", 0.875, 0.375, 0.2384], ["P", 0.625, 0.625, 0.2384], ["P", 0.875, 0.875, 0.2384], ["Ga", 0.0, 0.0, 0.2043], ["Ga", 0.25, 0.25, 0.2043], ["Ga", 0.0, 0.5, 0.2043], ["Ga", 0.25, 0.75, 0.2043], ["Ga", 0.5, 0.0, 0.2043], ["Ga", 0.75, 0.25, 0.2043], ["Ga", 0.5, 0.5, 0.2043], ["Ga", 0.75, 0.75, 0.2043], ["P", 0.125, 0.375, 0.1703], ["P", 0.375, 0.125, 0.1703], ["P", 0.125, 0.875, 0.1703], ["P", 0.375, 0.625, 0.1703], ["P", 0.625, 0.375, 0.1703], ["P", 0.875, 0.125, 0.1703], ["P", 0.625, 0.875, 0.1703], ["P", 0.875, 0.625, 0.1703], ["Ga", 0.0, 0.25, 0.1362], ["Ga", 0.25, 0.0, 0.1362], ["Ga", 0.0, 0.75, 0.1362], ["Ga", 0.25, 0.5, 0.1362], ["Ga", 0.5, 0.25, 0.1362], ["Ga", 0.75, 0.0, 0.1362], ["Ga", 0.5, 0.75, 0.1362], ["Ga", 0.75, 0.5, 0.1362], ["P", 0.125, 0.125, 0.1022], ["P", 0.375, 0.375, 0.1022], ["P", 0.125, 0.625, 0.1022], ["P", 0.375, 0.875, 0.1022], ["P", 0.625, 0.125, 0.1022], ["P", 0.875, 0.375, 0.1022], ["P", 0.625, 0.625, 0.1022], ["P", 0.875, 0.875, 0.1022], ["Ga", 0.0007, 0.9983, 0.0671], ["Ga", 0.2493, 0.2469, 0.0671], ["Ga", 0.0006, 0.4982, 0.0671], ["Ga", 0.2508, 0.7457, 0.0676], ["Ga", 0.4995, 0.0004, 0.0681], ["Ga", 0.7501, 0.2529, 0.0671], ["Ga", 0.5025, 0.498, 0.0679], ["Ga", 0.7472, 0.7552, 0.0684], ["P", 0.1317, 0.3759, 0.0305], ["P", 0.37, 0.1154, 0.0332], ["P", 0.1335, 0.8762, 0.0319], ["P", 0.3716, 0.6138, 0.034], ["P", 0.6312, 0.3827, 0.0319], ["P", 0.8664, 0.1176, 0.0321], ["P", 0.6268, 0.8827, 0.0336], ["P", 0.8631, 0.6228, 0.0344], ["Ga", 0.9945, 0.2469, 0.0028], ["Ga", 0.2822, 0.971, 0.9935], ["Ga", 0.0036, 0.7387, 0.0059], ["Ga", 0.2916, 0.4662, 0.9939], ["Ga", 0.5016, 0.2449, 0.0037], ["Ga", 0.719, 0.0218, 0.9935], ["Ga", 0.4962, 0.7501, 0.0045], ["Ga", 0.7177, 0.5422, 0.9942], ["O", 0.9976, 0.9999, 0.3876], ["O", 0.2041, 0.0805, 0.5195], ["O", 0.2351, 0.8149, 0.8015], ["O", 0.376, 0.3789, 0.3604], ["O", 0.2776, 0.6458, 0.8774], ["O", 0.6105, 0.5049, 0.5805], ["Ba", 0.9747, 0.2516, 0.4059], ["Ba", 0.2012, 0.7749, 0.9311], ["O", 0.395, 0.8502, 0.9782], ["Ba", 0.7501, 0.9791, 0.4133], ["O", 0.5404, 0.1964, 0.5282], ["O", 0.0122, 0.7021, 0.9635], ["Ba", 0.6091, 0.1886, 0.851], ["O", 0.2767, 0.4504, 0.5314], ["O", 0.9204, 0.5355, 0.8791], ["O", 0.5997, 0.137, 0.9785], ["O", 0.3924, 0.4338, 0.7273], ["Ba", 0.3116, 0.2106, 0.743], ["Ba", 0.0038, 0.213, 0.6512], ["Ba", 0.4256, 0.7608, 0.8417], ["Ba", 0.3629, 0.6192, 0.4966], ["O", 0.415, 0.911, 0.3625], ["O", 0.5965, 0.5895, 0.3616], ["Ba", 0.3572, 0.1199, 0.6521], ["Ba", 0.1977, 0.6066, 0.5827], ["Ba", 0.0587, 0.1885, 0.5626], ["O", 0.9232, 0.9029, 0.4596], ["Ba", 0.4436, 0.3504, 0.5704], ["O", 0.7669, 0.7527, 0.387], ["O", 0.1316, 0.1279, 0.7778], ["Ba", 0.944, 0.1218, 0.4852], ["O", 0.2457, 0.5351, 0.9551], ["O", 0.8206, 0.1894, 0.8868], ["Ba", 0.8224, 0.7279, 0.923], ["O", 0.1029, 0.3199, 0.4538], ["Ba", 0.5445, 0.7403, 0.5847], ["O", 0.4225, 0.2423, 0.8055], ["O", 0.6007, 0.8587, 0.4525], ["O", 0.9705, 0.2564, 0.9595], ["Ba", 0.3077, 0.418, 0.8431], ["Ba", 0.6961, 0.3553, 0.4959], ["Ba", 0.2911, 0.2625, 0.4874], ["O", 0.2502, 0.7453, 0.3879], ["Ba", 0.0163, 0.7686, 0.4113], ["O", 0.441, 0.048, 0.8821], ["Ba", 0.7204, 0.2855, 0.9358], ["O", 0.6145, 0.8937, 0.5385], ["Ba", 0.6853, 0.5266, 0.8557], ["O", 0.3061, 0.0055, 0.708], ["O", 0.1695, 0.6617, 0.4641], ["O", 0.3062, 0.7752, 0.5468], ["O", 0.1117, 0.2979, 0.7047], ["O", 0.4933, 0.9596, 0.6201], ["Ba", 0.2669, 0.5982, 0.7626], ["Ba", 0.7087, 0.0795, 0.5658], ["O", 0.8263, 0.0515, 0.6264], ["Ba", 0.9659, 0.6187, 0.6648], ["Ba", 0.2612, 0.0827, 0.8329], ["O", 0.7746, 0.9598, 0.9543], ["Ba", 0.2578, 0.4577, 0.6773], ["O", 0.7676, 0.2214, 0.4433], ["Ba", 0.975, 0.0524, 0.9197], ["O", 0.749, 0.3542, 0.8146], ["O", 0.396, 0.6371, 0.6323], ["O", 0.9859, 0.4276, 0.6261], ["O", 0.6288, 0.1267, 0.3605], ["Ba", 0.0251, 0.4728, 0.936], ["Ba", 0.2637, 0.0146, 0.405], ["Ba", 0.5329, 0.2857, 0.4109], ["O", 0.0166, 0.8352, 0.8945], ["Ba", 0.6785, 0.9253, 0.6558], ["O", 0.924, 0.0084, 0.5412], ["O", 0.8324, 0.3526, 0.3606], ["O", 0.0002, 0.5141, 0.3872], ["Ba", 0.5637, 0.5019, 0.6449], ["O", 0.9912, 0.6722, 0.5475], ["O", 0.0961, 0.7355, 0.6288], ["Ba", 0.9459, 0.8663, 0.5969], ["O", 0.1341, 0.4588, 0.7988], ["O", 0.4551, 0.5005, 0.4393], ["Ba", 0.4663, 0.5528, 0.9258], ["O", 0.4187, 0.3329, 0.6353], ["O", 0.1628, 0.1634, 0.3619], ["Ba", 0.7664, 0.7816, 0.4959], ["O", 0.4016, 0.1398, 0.439], ["Ba", 0.276, 0.8031, 0.6639], ["Ba", 0.0737, 0.6932, 0.8471], ["Ba", 0.0952, 0.8442, 0.5112], ["O", 0.4037, 0.3483, 0.9777], ["O", 0.5505, 0.3717, 0.8908], ["Ba", 0.7711, 0.5262, 0.4119], ["O", 0.7887, 0.4997, 0.9553], ["Ba", 0.4971, 0.7209, 0.4109], ["O", 0.4825, 0.5602, 0.8133], ["O", 0.1633, 0.6703, 0.7064], ["Ba", 0.5615, 0.4001, 0.7754], ["O", 0.591, 0.7259, 0.8936], ["O", 0.8044, 0.557, 0.4721], ["Ba", 0.019, 0.5003, 0.495], ["O", 0.7701, 0.7348, 0.6307], ["O", 0.5988, 0.6524, 0.9787], ["O", 0.1712, 0.092, 0.6128], ["O", 0.2166, 0.02, 0.9544], ["Ba", 0.0142, 0.3148, 0.7627], ["Ba", 0.1551, 0.9166, 0.7497], ["Ba", 0.4899, 0.0022, 0.4919], ["O", 0.1758, 0.239, 0.8755], ["Ba", 0.9554, 0.3244, 0.8506], ["O", 0.8851, 0.3212, 0.5299], ["Ba", 0.5462, 0.9236, 0.9264], ["Ba", 0.3354, 0.9859, 0.5699], ["Ba", 0.3239, 0.1987, 0.922], ["Ba", 0.8493, 0.5097, 0.5785], ["Ba", 0.229, 0.5062, 0.4128]]}, "definitions": "The barrier for holes is the channel's valence edge less the insulator's, and that for electrons is the insulator's conduction edge less the channel's. By our own rule, the glass's valence edge passes over one filled level for every 20 anions, which in oxides usually puts it 0.2 to 0.7 eV under the highest, and with nitrogen can put it further. Its conduction edge passes over up to as many empty levels that are spread over fewer than ten atoms.", "run_times": ["r²SCAN and HSE06 on the channel's crystal in our DFT code (8 atoms): 15 s on 16 vCPUs (AMD EPYC).", "melt, quench and vibrations of the glass with PET-MAD, 6 runs (88 atoms): 935 to 1,506 s each on 4 vCPUs (AMD EPYC).", "r²SCAN relaxation of the glass in our DFT code, 6 runs (88 atoms): 201 to 2,735 s each on 16 vCPUs (AMD EPYC, Intel Xeon).", "levels of the glass in our DFT code, once with HSE06 and twice with dielectric-dependent PBE0, 6 runs (88 atoms): 299 to 526 s each on 16 vCPUs (AMD EPYC, Intel Xeon).", "melt and quench of the insulator on the channel with PET-MAD, 10 runs (202 atoms): 414 to 1,475 s each on 16 vCPUs (AMD EPYC, Intel Xeon).", "r²SCAN relaxation of the stack in our DFT code, 10 runs (202 atoms): 231 to 744 s each on 16 vCPUs (AMD EPYC, Intel Xeon)."]}